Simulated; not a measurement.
{"formula": "Ni2PtSi", "space_group": "I4/mcm", "property": "plasma frequency and Fermi velocity", "method": {"name": "r²SCAN", "program": "The DFT code and BoltzTraP2 26.3.1", "known_error": "In our tests on 28 metals, its plasma frequencies missed the measured ones by 13% in the median and were mostly too high, most of all in the magnets Fe and FeSn, at 1.7 and 2.6 times the measured."}, "notes": ["BoltzTraP2 interpolated the bands from 480 irreducible k-points. The sums over the Fermi surface are at 300 K, without spin–orbit coupling. The plasma frequency is Drude's, unscreened. All electrons are taken to have one mean free path λ, which isn't calculated. Correlations that make electrons heavier are left out."], "values": {"plasma_frequency_eV": 2.55, "rms_fermi_velocity_1e5_m_per_s": 3.4, "resistivity_times_mean_free_path_1e-16_ohm_m2": 27.3, "lowest_plasma_frequency_eV": 2.03, "highest_plasma_frequency_eV": 2.77, "resistivity_times_mean_free_path_along_best_axis_1e-16_ohm_m2": 24.1, "resistivity_times_mean_free_path_along_worst_axis_1e-16_ohm_m2": 36.8}, "structure": {"cell": {"a": 5.056, "c": 7.481}, "sites": [["Ni", "8h", 0.1883, 0.6883, 0], ["Pt", "4a", 0, 0, 0.25], ["Si", "4b", 0, 0.5, 0.25]], "relaxed_in": "r²SCAN", "starting_structure": "a calculated one, made by putting other elements into a structure from the Materials Project or the Crystallography Open Database and relaxing it with the learned potential PET-OMat"}, "ground_state": {"method": "r²SCAN", "program": "dft", "energy_above_hull_meV_per_atom": 19, "magnetic_order": "none"}, "notes_on_the_results": {"notes": ["The plasma frequency is 2.77 eV in the ab plane and 2.03 along c, with a root mean square of 2.55. On their own k-mesh, these sums have 0.26 states per eV and atom at the Fermi level.", "The resistivity times λ is 24.1 × 10⁻¹⁶ Ω m² in the ab plane and 36.8 along c, with a harmonic mean of 27.3."]}, "run_times": {"this_property": ["r²SCAN single point with band energies, 2 runs (8 atoms, 8×8×8 k-mesh): 15 s (bands at 75 k-points) and 21 s (bands at 196 k-points) on 4 vCPUs (AMD EPYC).", "r²SCAN single point with band energies, 3 runs (8 atoms, 8×8×8 k-mesh): from 8 s (bands at 480 k-points) to 10 s (bands at 320 k-points) on 16 vCPUs (AMD EPYC), summing to 27 s.", "BoltzTraP2, band interpolation and Boltzmann transport, 3 runs (8 atoms): from 4 s (6 bands, 75 irreducible k-points) to 5 s (6 bands, 480 irreducible k-points) on 4 vCPUs (AMD EPYC), summing to 13 s.", "Together these used 10 vCPU-minutes."]}}